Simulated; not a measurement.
{"formula": "Sc4Mg3Pd", "space_group": "P4/mmm", "property": "a calculation that gave no result", "of": {"calculation": "magnetocrystalline anisotropy", "settings": {"functional": "r2SCAN", "self-consistent": false}}, "method": {"name": "magnetocrystalline anisotropy, for the crystal as relaxed in r²SCAN", "program": "dft"}, "caution": "The crystal's structure or ground state is in some doubt; see the notes after the results.", "structure": {"cell": {"a": 3.441, "c": 14.71}, "sites": [["Sc", "2g", 0, 0, 0.1326], ["Sc", "2g", 0, 0, 0.3956], ["Mg", "1c", 0.5, 0.5, 0], ["Mg", "2h", 0.5, 0.5, 0.2618], ["Pd", "1d", 0.5, 0.5, 0.5]], "relaxed_in": "r²SCAN", "starting_structure": "a calculated one from the Alexandria database"}, "ground_state": {"method": "r²SCAN", "program": "dft", "energy_above_hull_meV_per_atom": 25, "magnetic_order": "antiferromagnetic", "kind_of_order_is_decided_in_this_method": false}, "notes_on_the_results": {"notes": ["The anisotropy is not settled, since the spins' response to spin–orbit coupling could not be solved.", "The remaining notes are on the crystal's structure and ground state.", "The magnetic order is undecided, since the lowest states are too close to rank with confidence. DFT often gives a metal weak moments that the real one lacks, so this one's may not be real."]}, "run_times": {"this_calculation": ["r²SCAN single point with force-theorem magnetic anisotropy, stopped by an error (8 atoms, 363 k-points, spin-polarised): 98 s on 16 vCPUs (Intel Xeon)."]}}